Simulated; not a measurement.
{"formula": "YMgPdZn", "space_group": "F-43m", "property": "optical response and colour of a metal", "method": {"name": "r²SCAN", "program": "dft", "known_error": "In our tests on 21 metals, its reflectance near 633 nm missed the measured one by 4 percentage points in the median, but by 19 to 28 in copper, TiN and AuAl₂, and in an earlier test by 38 in VN."}, "notes": ["The spectrum is that of independent particles, without local fields or spin–orbit coupling. The free electrons' damping isn't calculated, but taken as 0.1 eV. The transitions between bands are smeared by 0.1 eV, and their lifetimes, which would smooth peaks and dips, are left out.", "A reflectance is a flat surface's at normal incidence, and the colour is that of its mirror reflection in daylight. They and ε are means over polarisations. The film is free-standing and has that mean ε, and the sunlight is AM1.5G. The sphere is far smaller than the wavelength, and a value for a range is a mean over photon energy. The dip is the lowest clear local minimum from 390 to 750 nm, and its place is only rough.", "The lowest plasmon is taken as the first energy at which ε₁ rises through zero with an ε₂ under 2, or under 5 if that zero is sharp. The strongest peak of energy loss can lie far higher."], "values": {"unscreened_plasma_energy_of_free_electrons_eV": 5.79, "lowest_plasmon_eV": 2.49, "interband_onset_eV": null, "width_of_clear_window_above_plasmon_eV": 0.0, "reflectance_percent": {"450 nm": 24, "550 nm": 53, "633 nm": 69, "650 nm": 72}, "permittivity_at_633_nm": {"ε1": -7.5, "ε2": 5.3}, "dip_in_reflectance": {"wavelength_nm": 470, "reflectance_percent": 21}, "interband_ε2": {"0.5 eV": 89, "0.75 eV": 38, "1 eV": 16, "1.25 eV": 8.9, "1.5 eV": 7.1, "2 eV": 4.8, "3 eV": 9.2, "5 eV": 6.3}, "plasmonic_quality_−ε1/ε2_at_633_nm": 1.4, "colour_CIELAB": {"L*": 77, "a*": 9, "b*": 34, "C*": 35}, "sunlight_absorbed_by_an_opaque_piece_percent": 32, "daylight_through_a_10_nm_film_percent": 62, "absorption_of_a_small_sphere_in_water_um2_per_um3": {"400 to 700 nm": 31, "700 to 1350 nm": 4.1}, "mean_interband_ε2_from_800_to_2500_nm": 26}, "structure": {"cell": {"a": 6.763}, "sites": [["Y", "4a", 0, 0, 0], ["Mg", "4b", 0.5, 0.5, 0.5], ["Pd", "4c", 0.25, 0.25, 0.25], ["Zn", "4d", 0.75, 0.75, 0.75]], "relaxed_in": "r²SCAN", "starting_structure": "a calculated one from the Alexandria database"}, "ground_state": {"method": "r²SCAN", "program": "dft", "energy_above_hull_meV_per_atom": 64, "magnetic_order": "none"}, "notes_on_the_results": {"notes": ["With the transitions between bands, the lowest plasmon lies at 2.49 eV, where the mean ε₁ rises through zero and ε₂, with the free electrons' part, is 3.6. With such a loss a zero counts only if its width is under a fifth of its energy, and this one's width is 0.49 eV.", "Up to 8 eV, the mean ε₂ of the transitions between bands has local peaks of 13 at 3.4 eV and 8.5 at 5.8 eV. It is already over 1 at 0.3 eV, the lowest energy that is looked at, so no onset is given. It is over 1 at the plasmon, so no clear window, in which it would stay under 1, opens there.", "Between 0.5 and 5 eV, a small sphere of it in water absorbs with its most prominent peak at 2.29 eV, where its cross-section for each volume is 62 μm² per μm³ and ε is −2.9 + 3.9i. The sphere's plasmon needs ε₁ near −3.5 and a small ε₂."]}, "run_times": {"this_property": ["r²SCAN single point with independent-particle optics (4 atoms, 9×9×9 k-mesh, 61 bands, k·p interpolation between the k-points): 25 s on 4 vCPUs (AMD EPYC)."]}}